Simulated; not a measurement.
{"formula": "Y5Pb3", "space_group": "P6_3/mcm", "property": "relaxed structure and ground state", "method": {"name": "LAK", "program": "VASP 6.6.1", "in_general": "The crystal is relaxed with density functional theory in VASP, a plane-wave PAW code, using LAK, a meta-GGA functional, with spin. DFT starts from a learned potential's guess (PET-MAD or PET-OMat) where that lies near the starting structure, and from the starting structure too where the guess goes far. A few collinear magnetic orders are tried wherever a moment survives, and the relaxation keeps the starting symmetry unless such an order lowers it. All this is at 0 K, for perfectly ordered crystals, without zero-point energy, spin–orbit coupling, a Hubbard U or long-range dispersion forces. VASP gives the energies, forces and stresses, and our own optimiser moves the atoms and the cell, with the stress corrected for the finite cutoff."}, "structure": {"cell": {"a": 9.173, "c": 6.764}, "sites": [["Y", "4d", "1/3", "2/3", 0], ["Y", "6g", 0.238, 0, 0.25], ["Pb", "6g", 0.606, 0, 0.25]], "relaxed_in": "LAK", "starting_structure": "a calculated one from the Materials Project", "before_relaxation": {"space_group": "P6_3/mcm", "cell": {"a": 9.034, "c": 6.658}, "sites": [["Y", "4d", "1/3", "2/3", 0], ["Y", "6g", 0.2389, 0, 0.25], ["Pb", "6g", 0.6065, 0, 0.25]]}}, "values": {"volume_Å3_per_atom": 30.81, "density_g_per_cm3": 7.18, "formation_energy_eV_per_atom": -0.603, "band_gap_eV": 0.0, "magnetic_order": "none"}, "notes_on_the_results": {"notes": ["Relaxed Y₅Pb₃: space group P6_3/mcm, 16 atoms in the primitive cell, 30.81 Å³ per atom, 7.18 g/cm³", "Neighbours: Y1 has 6 Pb at 3.29 Å and 8 Y (2 at 3.38 and 6 at 3.96 Å). Y2 has 5 Pb (2 at 3.15, 1 at 3.38 and 2 at 3.67 Å) and 10 Y (2 at 3.78, 4 at 3.96 and 4 at 4.03 Å). Pb has 9 Y at 3.15 to 3.67 Å. The shortest Pb–Pb distance is 3.90 Å.", "Formation energy: −0.603 eV per atom, from hcp Y (space group P6_3/mmc, ferromagnetic in LAK, unlike the real metal) and fcc Pb (space group Fm-3m).", "Magnetism: no moments. Weak ones appear on a coarse mesh of k-points, but not on the finest.", "Band gap (LAK): none, so it is a metal. The density of states at the Fermi level, averaged over about 0.1 eV, is 0.53 per eV per atom."]}, "run_times": {"this_calculation": ["VASP, LAK single point, 2 runs (16 atoms, light settings): 7.1 min (12 k-points, spin-polarised) and 7.7 min (80 k-points) on 4 vCPUs (AMD EPYC).", "VASP, LAK single point, 4 runs (16 atoms): from 5.5 min (150 k-points) to 40 min (150 k-points, spin-polarised) on 16 vCPUs, summing to 70 min.", "The learned potential PET-OMat, finite-difference Hessian to precondition DFT's relaxation (16 atoms): 9 s on 4 vCPUs (AMD EPYC).", "VASP, LAK relaxation (16 atoms, 80 k-points, spin-polarised, 4 steps): 26 min on 16 vCPUs (Intel Xeon).", "VASP, LAK single point with band energies (16 atoms, 150 k-points, bands at 35 k-points): 12 min on 16 vCPUs (Intel Xeon).", "Together these used 29 vCPU-hours."]}}